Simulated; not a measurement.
{"material": "Hf0.5Zr0.5O2 with Cd on 3.12% of the cation sites and compensating vacancies on 1.56% of the O sites, stress-free", "series": ["Hf0.5Zr0.5O2 with 1 X on cation sites and 1 anion vacancy, in a cell of 32 formula units, stress-free: the element X changes", "Fluorite oxides with 1 Cd on cation sites and 1 anion vacancy, in a cell of 32 formula units, stress-free: the host changes", "Hf0.5Zr0.5O2 with n Cd on cation sites and n anion vacancies, in a cell of 32 formula units, stress-free: the number n changes"], "method": "Plane-wave PAW DFT in our DFT code, with static nuclei, in a neutral periodic cell of 32 formula units, Zr16Hf15CdO63. Structures were searched with the learned potential PET-MAD, which also proposed the steps, and relaxed on r²SCAN+rVV10's forces at the k-point (¼, ¼, ¼). Values in r²SCAN, PBEsol and LDA are each relaxed again in that functional, on its own lattice, and HSE06's are single points on the r²SCAN+rVV10 structures. Energies, gaps and charges are taken on four k-points that include Γ, after a search for lower electronic states, which also tries spin in the main method, and in the others if the gap is narrow. A gap is between the last filled and the first empty level there, a defect's included. The smooth cutoff is centred at 570 eV, or 510 eV in HSE06. The cell's edges are free and its angles held. The polar phase's long axis is a, its polar and spacer layers alternate along b, and its polar axis is c. Space groups are those of the pure oxides. The starting state was tested for a plateau by relaxing its atoms further, towards 0.001 eV/Å, and then its cell if they moved, and any fall of over 0.5 meV per formula unit was kept. The reversed states and any minimum on a route weren't tested so. The cations are in one fixed quasi-random arrangement. Coordinations are Hoppe's effective ones, with their weighted bond lengths. The dopants' and vacancies' sites aren't searched again in the reversed state, so it can differ in energy. Uniform reversal is a climbing elastic band on which the rows of anions along c are held in step, as is the ions' net shift along a and b. The atoms are otherwise free. A barrier is its top over the starting state. That top wasn't tested for a second unstable direction, so a lower way may lie beside it. The polarisation is half the charge that a reversal moves along c, by Berry phases. Those phases, and the images' and the reversed state's energies, are at (¼, ¼, ¼). The steepest slope is the field along c at which the band's own path would run downhill throughout. Nothing is relaxed in a field, so it only estimates the intrinsic coercive field. Real films switch by nuclei and moving walls, at lower fields. The free path holds no atoms, and its barrier depends on the cell's size. It was searched with PET-MAD, on which its way between the saddles rests. The other methods have only the saddle that is highest in the main one.", "known_errors": ["The checks against measurements give mean differences, for r²SCAN+rVV10 unless another method is named. Our marks were set beforehand. A value's is in brackets, and changes between compositions or stresses have to be within 50% of their size, with 80% going the right way.", "The polarisation by the tetragonal route, against spontaneous ones inferred from Y-doped HfO2 films: 12% off on 3 values (mark 20%). This met our marks.", "That polarisation, against √3 times the remanent one of (111) HfO2 films with Ce, Y or Zr: 2.1 times as large on 5 values (mark 20%); the changes are 46% off; 2 of 2 go the right way. This missed our marks. A remanent value counts only the part of a film that is polar and switches.", "The steepest slope of a uniform reversal's energy against its polarisation, on the route where it's least, against the coercive fields along c of (111) HfO2 films with Ce, Y or Zr: 7.7 times as large on 5 values (mark 50%). This missed our marks. Films switch by nuclei and moving walls.", "Barriers have no measured values. Other dopants weren't checked, nor the effects of vacancies or strain.", "VASP's r²SCAN+rVV10 differs by 4% on 22 barriers (of 74 meV per formula unit on average).", "In undoped crystals, on 24 barriers (of 106 meV per formula unit on average), the differences from the RPA are 5% for r²SCAN+rVV10, 7% for r²SCAN, 5% for PBEsol, 9% for LDA and 12% for HSE06.", "The free path is searched twice, the second time harder, and the lower sound one is kept. ", "Our DFT code warns that the Berry phases' mesh is coarse, but 2×2×4 k-points changed 15 polarisations by 0.3% at most.", "Another quasi-random arrangement of the dopants changed 48 uniform barriers by 11% on average, and 37 meV per formula unit at most."], "doubts": ["Some of these results are doubtful; see the notes after them."], "starting_state": {"r²SCAN+rVV10": {"a_b_c_A": [5.25, 5.042, 5.082], "volume_per_cation_site_A3": 33.63, "by_element": {"Cd": {"coordination": 5.7, "bond_A": 2.275, "bader_charge_e": 1.33}, "Hf": {"coordination": 6.7, "bond_A": 2.129, "bader_charge_e": 2.73}, "Zr": {"coordination": 6.7, "bond_A": 2.143, "bader_charge_e": 2.69}, "O": {"coordination": 3.4, "bond_A": 2.137, "bader_charge_e": -1.35}}, "mean_anion_shifts_from_fluorite_A": {"tetragonal_along_a": 0.344, "polar_along_c": 0.278, "antipolar_along_c": 0.274}}, "gap_eV": {"r²SCAN+rVV10": 3.59, "HSE06": 4.68}}, "uniform_reversal": {"by the tetragonal structure": {"motion": "The threefold oxygens go back through their fluorite sites, and the same layers end polar.", "barrier_meV_per_formula_unit": {"r²SCAN+rVV10": 49.5, "r²SCAN": 49.2, "PBEsol": 47.2, "LDA": 44.0, "HSE06": 46.9}, "polarisation_uC_per_cm2": {"r²SCAN+rVV10": 49.4, "r²SCAN": 47.9, "PBEsol": 50.2, "LDA": 52.1}, "steepest_slope_as_a_field_there_and_back_MV_per_cm": {"r²SCAN+rVV10": [11.2, 10.0], "r²SCAN": [11.2, 9.8], "PBEsol": [10.9, 9.7], "LDA": [10.6, 9.7]}, "reversed_state's_energy_meV_per_formula_unit": {"r²SCAN+rVV10": 13.1, "r²SCAN": 12.1, "PBEsol": 11.3, "LDA": 11.6}, "r²SCAN+rVV10": {"tetragonal_minimum": "yes", "anions'_mean_travel_against_the_cations_A": 0.537, "effective_charge_of_an_anion_over_that_travel_e": -1.96, "images": {"charge_switched_uC_per_cm2": [0.0, 6.2, 12.6, 20.2, 30.5, 37.0, 46.4, 59.3, 70.1, 78.2, 85.7, 92.3, 98.8], "energy_meV_per_formula_unit": [0.0, 6.3, 20.5, 36.2, 43.9, 41.9, 38.7, 44.2, 49.4, 45.5, 33.1, 19.5, 13.1], "largest_force_left_eV_per_A": 0.03}}, "top": {"r²SCAN+rVV10": {"a_b_c_A": [5.217, 5.076, 5.082], "volume_per_cation_site_A3": 33.64, "by_element": {"Cd": {"coordination": 6.0, "bond_A": 2.277, "bader_charge_e": 1.35}, "Hf": {"coordination": 6.3, "bond_A": 2.122, "bader_charge_e": 2.73}, "Zr": {"coordination": 6.4, "bond_A": 2.142, "bader_charge_e": 2.69}, "O": {"coordination": 3.2, "bond_A": 2.135, "bader_charge_e": -1.36}}, "mean_anion_shifts_from_fluorite_A": {"tetragonal_along_a": 0.286, "polar_along_c": -0.095, "antipolar_along_c": -0.079}}, "gap_eV": {"r²SCAN+rVV10": 4.01, "HSE06": 5.12}}}, "with the layers changing roles": {"motion": "The spacer layers turn polar as the polar ones turn into spacers. Halfway is the Pbcn structure, or the tetragonal one where the antipolar shift vanishes.", "barrier_meV_per_formula_unit": {"r²SCAN+rVV10": 105.0, "r²SCAN": 77.6, "PBEsol": 103.2, "HSE06": 65.0}, "HSE06_along_the_band": {"about": "The r²SCAN+rVV10 top is image 7, where the start is 0. HSE06 was run on each inner image whose r²SCAN+rVV10 energy over the start is positive and exceeds 80% of HSE06's at that top, and its highest counts as its top. Its own path wasn't relaxed.", "energy_by_image_meV_per_formula_unit": {"2": 35.0, "3": 54.1, "4": 56.0, "5": 44.4, "6": 50.2, "7": 51.1, "8": 52.3, "9": 50.7, "10": 65.0, "11": 29.6}}, "another_way": "In r²SCAN+rVV10 this band keeps an antipolar shift halfway, as the Pbcn structure does. A second band to the same state, begun by the tetragonal structure, has a barrier of 56.5 meV per formula unit. So this route's other values aren't for the lowest way to that state.", "polarisation_uC_per_cm2": {"r²SCAN+rVV10": 50.6, "r²SCAN": 48.6, "PBEsol": 51.0, "LDA": 53.1}, "steepest_slope_as_a_field_there_and_back_MV_per_cm": {"r²SCAN+rVV10": [17.7, 14.5], "r²SCAN": [14.0, 13.4], "PBEsol": [17.1, 14.4]}, "reversed_state's_energy_meV_per_formula_unit": {"r²SCAN+rVV10": 14.7, "r²SCAN": 13.9, "PBEsol": 15.2, "LDA": 16.9}, "no_field": "In LDA the band takes another way, or is too irregular for one.", "antipolar_shift_near_halfway_A": {"r²SCAN+rVV10": 0.33, "r²SCAN": 0.36, "PBEsol": 0.38, "LDA": 0.03}, "r²SCAN+rVV10": {"anions'_mean_travel_against_the_cations_A": 0.551, "effective_charge_of_an_anion_over_that_travel_e": -1.96, "images": {"charge_switched_uC_per_cm2": [0.0, 10.3, 21.1, 31.2, 40.1, 48.0, 49.5, 49.9, 48.1, 48.5, 64.7, 85.0, 101.3], "energy_meV_per_formula_unit": [0.0, 53.3, 85.5, 101.5, 105.1, 104.9, 105.1, 104.7, 104.7, 95.9, 41.2, 14.7], "largest_force_left_eV_per_A": 0.05}}, "top": {"r²SCAN+rVV10": {"a_b_c_A": [5.584, 5.012, 5.172], "volume_per_cation_site_A3": 36.19, "by_element": {"Cd": {"coordination": 5.0, "bond_A": 2.242, "bader_charge_e": 1.33}, "Hf": {"coordination": 5.7, "bond_A": 2.077, "bader_charge_e": 2.73}, "Zr": {"coordination": 5.7, "bond_A": 2.095, "bader_charge_e": 2.7}, "O": {"coordination": 2.9, "bond_A": 2.089, "bader_charge_e": -1.36}}, "mean_anion_shifts_from_fluorite_A": {"tetragonal_along_a": 0.508, "polar_along_c": 0.007, "antipolar_along_c": 0.333}}, "gap_eV": {"r²SCAN+rVV10": 3.63, "HSE06": 4.73}}}, "across the cation planes": {"motion": "The threefold oxygens go on through a plane of cations, by the Pbcm structure. That moves charge the opposite way to the other two routes.", "barrier_meV_per_formula_unit": {"r²SCAN+rVV10": 148.4, "r²SCAN": 160.2, "PBEsol": 150.8, "LDA": 148.5, "HSE06": 178.4}, "polarisation_uC_per_cm2": {"r²SCAN+rVV10": 65.5, "r²SCAN": 66.6, "PBEsol": 65.2, "LDA": 65.2}, "steepest_slope_as_a_field_there_and_back_MV_per_cm": {"r²SCAN+rVV10": [16.1, 16.1], "r²SCAN": [17.0, 17.1], "PBEsol": [16.7, 16.7], "LDA": [16.7, 16.7]}, "reversed_state's_energy_meV_per_formula_unit": {"r²SCAN+rVV10": 0.9, "r²SCAN": 0.8, "PBEsol": 0.7, "LDA": 0.6}, "r²SCAN+rVV10": {"anions'_mean_travel_against_the_cations_A": 0.693, "effective_charge_of_an_anion_over_that_travel_e": -2.02, "images": {"charge_switched_uC_per_cm2": [0.0, 8.1, 18.2, 31.7, 47.9, 65.7, 83.4, 99.4, 112.8, 123.0, 131.1], "energy_meV_per_formula_unit": [0.0, 8.8, 36.4, 81.5, 128.0, 148.2, 128.4, 82.4, 37.4, 9.8, 0.9], "largest_force_left_eV_per_A": 0.06}}, "top": {"r²SCAN+rVV10": {"a_b_c_A": [5.284, 4.995, 4.981], "volume_per_cation_site_A3": 32.87, "by_element": {"Cd": {"coordination": 4.8, "bond_A": 2.219, "bader_charge_e": 1.31}, "Hf": {"coordination": 6.1, "bond_A": 2.113, "bader_charge_e": 2.72}, "Zr": {"coordination": 6.0, "bond_A": 2.121, "bader_charge_e": 2.67}, "O": {"coordination": 3.1, "bond_A": 2.107, "bader_charge_e": -1.35}}, "mean_anion_shifts_from_fluorite_A": {"tetragonal_along_a": 0.357, "polar_along_c": 0.613, "antipolar_along_c": 0.613}}, "gap_eV": {"r²SCAN+rVV10": 3.23, "HSE06": 4.3}}}}, "easiest_uniform_route": {"r²SCAN+rVV10": "by the tetragonal structure", "r²SCAN": "by the tetragonal structure", "PBEsol": "by the tetragonal structure", "HSE06": "by the tetragonal structure", "note": "r²SCAN+rVV10 counts the second band with the layers changing roles. The other methods have only the first bands."}, "lowest_free_path_found": {"search": "PET-MAD relaxed 14 paths, towards 3 reversed states. The one that was kept, by its r²SCAN+rVV10 top, began as the route by the tetragonal structure, taken as a moving front. It has 2 high summits in PET-MAD, of which r²SCAN+rVV10 refined 1. No path began from the second, lower band with the layers changing roles, which might have led to a lower one.", "barrier_meV_per_formula_unit": {"r²SCAN+rVV10": 45.8, "r²SCAN": 46.1, "PBEsol": 43.8, "LDA": 39.1, "HSE06": 43.9}, "r²SCAN+rVV10": {"barrier_eV_per_cell": 1.47, "barrier_over_the_lowest_uniform_one": 0.93, "rows_of_oxygen_at_the_top": {"under a fifth of the way": 0, "on their way": 7, "over four fifths of the way": 1}}, "top": {"r²SCAN+rVV10": {"a_b_c_A": [5.21, 5.075, 5.082], "volume_per_cation_site_A3": 33.59, "by_element": {"Cd": {"coordination": 6.2, "bond_A": 2.296, "bader_charge_e": 1.35}, "Hf": {"coordination": 6.4, "bond_A": 2.124, "bader_charge_e": 2.73}, "Zr": {"coordination": 6.5, "bond_A": 2.143, "bader_charge_e": 2.69}, "O": {"coordination": 3.3, "bond_A": 2.137, "bader_charge_e": -1.36}}, "mean_anion_shifts_from_fluorite_A": {"tetragonal_along_a": 0.282, "polar_along_c": -0.085, "antipolar_along_c": -0.066}}, "gap_eV": {"r²SCAN+rVV10": 4.09, "HSE06": 5.2}}}, "changes": {"from": "Hf0.5Zr0.5O2, stress-free", "the barrier to uniform reversal by the tetragonal structure, in meV per formula unit": {"r²SCAN+rVV10": -12.7, "r²SCAN": -11.9, "PBEsol": -12.0, "LDA": -12.9, "methods_agree_on_the_sign": "yes"}, "the barrier to uniform reversal with the layers changing roles, in meV per formula unit": {"r²SCAN+rVV10": 6.7, "r²SCAN": 7.5, "PBEsol": 5.9, "HSE06": 10.7, "methods_agree_on_the_sign": "yes among these, but there is no value in LDA"}, "the barrier to uniform reversal across the cation planes, in meV per formula unit": {"r²SCAN+rVV10": 0.2, "r²SCAN": -1.6, "PBEsol": -1.6, "LDA": 0.2, "HSE06": -3.1, "methods_agree_on_the_sign": "too close to tell"}, "the barrier on the lowest free path found, in meV per formula unit": {"methods_agree_on_the_sign": "yes", "note": "The two paths lead to different reversed states, by different routes, which the methods can rank differently."}, "the polarisation that reverses by the tetragonal structure, in μC/cm²": {"r²SCAN+rVV10": -4.4, "r²SCAN": -4.1, "PBEsol": -4.3, "LDA": -4.6, "methods_agree_on_the_sign": "yes"}, "the polarisation that reverses across the cation planes, in μC/cm²": {"r²SCAN+rVV10": -1.8, "r²SCAN": -1.9, "PBEsol": -1.8, "LDA": -1.5, "methods_agree_on_the_sign": "yes"}}, "r²SCAN+rVV10_structure_at_the_top_by_the_tetragonal_structure": {"cell_A": [[10.433, 0.0, 0.0], [0.0, 10.152, 0.0], [0.0, 0.0, 10.164]], "fractional_positions": {"Cd": "0.9926 0.0040 0.0227", "Hf": "0.9939 0.0053 0.5283; 0.0081 0.2459 0.7780; 0.9948 0.4928 0.5154; 0.0077 0.7523 0.2735; 0.2407 0.2475 0.5261; 0.2478 0.7530 0.5231; 0.5017 0.2468 0.2759; 0.5083 0.2554 0.7750; 0.4913 0.5076 0.0312; 0.4903 0.5010 0.5212; 0.5062 0.7454 0.2817; 0.7427 0.0151 0.7644; 0.7422 0.2429 0.0266; 0.7474 0.2520 0.5180; 0.7396 0.7431 0.0336", "Zr": "0.0056 0.2412 0.2703; 0.9917 0.5078 0.0270; 0.0190 0.7340 0.7595; 0.2518 0.0013 0.2696; 0.2585 0.0082 0.7793; 0.2434 0.2483 0.0240; 0.2506 0.5043 0.2753; 0.2627 0.5056 0.7797; 0.2403 0.7517 0.0261; 0.4959 0.0047 0.0271; 0.4904 0.0071 0.5244; 0.5136 0.7492 0.7751; 0.7533 0.0004 0.2711; 0.7531 0.5003 0.2755; 0.7586 0.5043 0.7732; 0.7554 0.7525 0.5266", "O": "0.1491 0.1305 0.1551; 0.0996 0.1161 0.3989; 0.1451 0.1126 0.6439; 0.1126 0.1220 0.8926; 0.0860 0.3679 0.1313; 0.1538 0.3672 0.3855; 0.0854 0.3553 0.6268; 0.1648 0.3614 0.8749; 0.1421 0.6199 0.1461; 0.1003 0.6188 0.3963; 0.1530 0.6187 0.6472; 0.1108 0.6133 0.8960; 0.1006 0.8639 0.1391; 0.1613 0.8611 0.3786; 0.0938 0.8576 0.6191; 0.1507 0.8613 0.8731; 0.3958 0.1370 0.1459; 0.3495 0.1334 0.3964; 0.3949 0.1395 0.6473; 0.3586 0.1381 0.8971; 0.3362 0.3959 0.1264; 0.4049 0.3873 0.3786; 0.3375 0.3908 0.6273; 0.4161 0.3951 0.8802; 0.3932 0.6398 0.1486; 0.3523 0.6320 0.3964; 0.4051 0.6370 0.6450; 0.3593 0.6389 0.8975; 0.3422 0.8944 0.1239; 0.4080 0.8856 0.3825; 0.3426 0.8906 0.6304; 0.4156 0.8923 0.8773; 0.6411 0.1143 0.1443; 0.6007 0.1189 0.3934; 0.6423 0.1351 0.6431; 0.6026 0.1211 0.8930; 0.5859 0.3605 0.1316; 0.6510 0.3656 0.3854; 0.5915 0.3815 0.6400; 0.6669 0.3622 0.8806; 0.6386 0.6153 0.1538; 0.6029 0.6201 0.4044; 0.6568 0.6368 0.6563; 0.6079 0.6208 0.9045; 0.5904 0.8614 0.1372; 0.6585 0.8638 0.3878; 0.6003 0.8850 0.6432; 0.6802 0.8714 0.8904; 0.8807 0.1442 0.1540; 0.8502 0.1214 0.4035; 0.8934 0.1323 0.6473; 0.8515 0.1290 0.8913; 0.8323 0.3964 0.1199; 0.9008 0.3765 0.3797; 0.8374 0.3889 0.6257; 0.9167 0.3971 0.8726; 0.8917 0.6337 0.1519; 0.8507 0.6241 0.4011; 0.9051 0.6225 0.6428; 0.8622 0.6564 0.8949; 0.8421 0.8808 0.1331; 0.9065 0.8771 0.3943; 0.8554 0.8787 0.6632"}}, "notes_on_the_results": {"doubts": ["In LDA the band with the layers changing roles settled on another way than in r²SCAN+rVV10, so its top (52.9 meV per formula unit) isn't counted as this route's barrier.", "In r²SCAN+rVV10 the band with the layers changing roles turns sharply at its highest image, which thus wasn't climbing when the band ended. So that barrier is only that image's height, and may be no saddle's."]}, "run_times": ["tighter r²SCAN+rVV10 relaxations of the phases in our DFT code, 5 runs (95 atoms): 62 to 208 s each on 8 vCPUs (AMD EPYC, Intel Xeon).", "one route's r²SCAN+rVV10 relaxations and elastic bands in our DFT code, with starts and steps from PET-MAD, 4 runs (95 atoms): 578 to 1,704 s each on 8 vCPUs (AMD EPYC).", "a search for paths with PET-MAD, and its r²SCAN+rVV10 saddles in our DFT code, 2 runs (95 atoms): 995 to 1,331 s each on 16 vCPUs (AMD EPYC).", "r²SCAN+rVV10 single points in our DFT code, with a search for lower electronic states and Bader charges (95 atoms): 820 s on 16 vCPUs (AMD EPYC).", "the phases, bands and saddle relaxed again in r²SCAN, in our DFT code, with steps from PET-MAD (95 atoms): 3,568 s on 8 vCPUs (AMD EPYC).", "tighter r²SCAN relaxations of the phases in our DFT code (95 atoms): 741 s on 8 vCPUs (Intel Xeon).", "r²SCAN single points in our DFT code, with a search for lower electronic states (95 atoms): 326 s on 16 vCPUs (AMD EPYC).", "the phases, bands and saddle relaxed again in PBEsol, in our DFT code, with steps from PET-MAD (95 atoms): 2,054 s on 8 vCPUs (AMD EPYC).", "tighter PBEsol relaxations of the phases in our DFT code (95 atoms): 220 s on 8 vCPUs (AMD EPYC).", "PBEsol single points in our DFT code, with a search for lower electronic states (95 atoms): 122 s on 16 vCPUs (AMD EPYC).", "the phases, bands and saddle relaxed again in LDA, in our DFT code, with steps from PET-MAD (95 atoms): 3,121 s on 8 vCPUs (AMD EPYC).", "tighter LDA relaxations of the phases in our DFT code (95 atoms): 871 s on 8 vCPUs (Intel Xeon).", "LDA single points in our DFT code, with a search for lower electronic states (95 atoms): 100 s on 16 vCPUs (AMD EPYC).", "HSE06 single points in our DFT code, with a search for lower electronic states (95 atoms): 72 s on one H200.", "r²SCAN+rVV10 single points in our DFT code, with a search for lower electronic states and Berry phases (95 atoms): 1,492 s on 16 vCPUs (AMD EPYC).", "r²SCAN single points in our DFT code, with a search for lower electronic states and Berry phases (95 atoms): 1,451 s on 16 vCPUs (AMD EPYC).", "PBEsol single points in our DFT code, with a search for lower electronic states and Berry phases (95 atoms): 271 s on 16 vCPUs (AMD EPYC).", "LDA single points in our DFT code, with a search for lower electronic states and Berry phases (95 atoms): 364 s on 16 vCPUs (AMD EPYC).", "r²SCAN+rVV10 single points in our DFT code, with a search for lower electronic states (95 atoms): 100 s on 16 vCPUs (AMD EPYC).", "HSE06 single points in our DFT code, with a search for lower electronic states (95 atoms): 90 s on one H100."]}